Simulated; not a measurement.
{"formula": "Cs2AuVS4", "space_group": "Fddd", "property": "effective masses", "method": {"name": "r²SCAN+rVV10 without spin–orbit coupling or phonons, as the bare bands' conductivity masses, averaged over each edge's carriers at 300 K", "program": "The DFT code and BoltzTraP2 26.3.1"}, "notes": ["A carrier's mass is the harmonic mean over directions.", "The distance to the next band is the least at one k-point, among the states within 0.1 eV of the edge.", "A density-of-states mass gives the effective density of states at 300 K, and can lie under the conductivity mass where a band isn't parabolic.", "Coordinates of k are in the reciprocal axes of the conventional cell.", "The remaining notes are on the crystal's structure and ground state.", "The gap in r²SCAN+rVV10 is typically 20 to 30% too narrow, by our tests."], "caution": "Some of these results are doubtful; see the notes after them.", "structure": {"origin_choice": 2, "cell": {"a": 5.672, "b": 13.945, "c": 23.712}, "sites": [["Cs", "16g", 0.125, 0.125, 0.3016], ["Au", "8a", 0.125, 0.125, 0.125], ["V", "8b", 0.125, 0.125, 0.625], ["S", "32h", 0.0842, 0.2812, 0.821]], "relaxed_in": "r²SCAN+rVV10", "starting_structure": "a calculated one from the Alexandria database"}, "values": {"electron_mass_mₑ": 3.9, "electron_masses_by_direction_mₑ": {"along c": 3.2, "along a": 4.2, "along b": 4.6}, "electron_density_of_states_mass_mₑ": 3.3, "effective_density_of_conduction_states_at_300_K_per_cm3": 1.5e+20, "conduction_bottom_at": "Γ", "distance_to_the_next_conduction_band_eV": 0.01, "hole_mass_mₑ": 1.6, "hole_masses_by_direction_mₑ": {"along a": 0.9, "along c": 1.9, "along b": 5.1}, "hole_density_of_states_mass_mₑ": 2.6, "effective_density_of_valence_states_at_300_K_per_cm3": 1e+20, "valence_top_at": "near k = (0.53, 0, 0.06)", "distance_to_the_next_valence_band_eV": 0.11}, "ground_state": {"method": "r²SCAN+rVV10", "program": "dft", "energy_above_hull_meV_per_atom": 16, "magnetic_order": "none"}, "notes_on_the_results": {"on_the_method": {"known_error": "We have no test on bands as narrow as its electrons', whose masses depend strongly on the functional, and whose real carriers often hop as small polarons, while in our tests the holes' masses of nine semiconductors were 13% off HSE06's."}}, "run_times": {"this_property": ["r²SCAN+rVV10 single point with band energies, 6 runs (16 atoms, 20 k-points): from 12 s (bands at 21 k-points) to 39 s (bands at 320 k-points) on 16 vCPUs (Intel Xeon), summing to 2.9 min.", "r²SCAN+rVV10 single point with band energies (16 atoms, 20 k-points, bands at 1 k-point): 16 s on 4 vCPUs (Intel Xeon).", "BoltzTraP2, band interpolation and Boltzmann transport (16 atoms, 10 bands, 482 irreducible k-points): 17 s on 4 vCPUs (AMD EPYC).", "Together these used 48 vCPU-minutes."]}}